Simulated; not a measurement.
{"formula": "TlAgBeBr4", "space_group": "P2_1/m", "property": "electric field gradients and quadrupole couplings", "method": {"name": "r²SCAN+rVV10", "program": "dft", "known_error": "In our tests on 74 crystals, 83 quadrupole couplings of various elements lay typically 10% from the measured ones, and within 25% four times in five, though small ones can be far off."}, "notes": ["The gradients are for atoms at rest. Vzz is the tensor's principal value of largest size. A coupling is the size of eQVzz/h, for the isotope's tabulated quadrupole moment Q (Stone, IAEA, INDC(NDS)-0833, 2021). A site's number counts its element's sites in the structure's order.", "Spin–orbit coupling is left out, which can move the gradients at and beside Tl. In our tests it moved some heavy elements' by next to nothing, and Bi's in Bi₂Se₃ by over half.", "We haven't compared a gradient at Tl with measurement, so the known error doesn't cover it.", "The remaining notes are on the crystal's structure and ground state.", "r²SCAN+rVV10 puts Cu's and Ag's filled d levels too high, so such a compound's gap is typically 1 to 2 eV too narrow, and can close.", "With spin–orbit coupling a gap in r²SCAN+rVV10 is usually too narrow, so it needn't be nearer the real one than the gap without."], "structure": {"cell": {"a": 6.37, "b": 7.126, "c": 8.75, "beta": 108}, "sites": [["Tl", "2e", 0.2471, 0.25, 0.069], ["Ag", "2e", 0.2131, 0.25, 0.5448], ["Be", "2e", 0.8008, 0.25, 0.6887], ["Br", "2e", 0.5713, 0.25, 0.4468], ["Br", "2e", 0.6364, 0.25, 0.8729], ["Br", "4f", 0.0238, 0.0059, 0.7237]], "relaxed_in": "r²SCAN+rVV10", "starting_structure": "a calculated one from the Alexandria database"}, "values": {"sites": {"Tl": {"Vzz_1e21_V_per_m2": -4.64, "asymmetry": 0.77}, "Ag": {"Vzz_1e21_V_per_m2": -5.65, "asymmetry": 0.32}, "Be": {"Vzz_1e21_V_per_m2": -0.06, "asymmetry": 0.72, "isotope": "9Be", "quadrupole_coupling_size_MHz": 0.077, "highest_NQR_line_MHz": 0.042}, "Br1": {"Vzz_1e21_V_per_m2": -20.5, "asymmetry": 0.79, "Vzz_axis": "along b", "isotope": "79Br", "quadrupole_coupling_size_MHz": 153, "highest_NQR_line_MHz": 84.4}, "Br2": {"Vzz_1e21_V_per_m2": 18.1, "asymmetry": 0.03, "Vzz_axis": "towards a neighbouring Be", "isotope": "79Br", "quadrupole_coupling_size_MHz": 135, "highest_NQR_line_MHz": 67.7}, "Br3": {"Vzz_1e21_V_per_m2": 9.67, "asymmetry": 0.59, "Vzz_axis": "towards a neighbouring Be", "isotope": "79Br", "quadrupole_coupling_size_MHz": 72.2, "highest_NQR_line_MHz": 38.1}}}, "ground_state": {"method": "r²SCAN+rVV10", "program": "dft", "energy_above_hull_meV_per_atom": 20, "magnetic_order": "none"}, "notes_on_the_results": {"notes": ["By Löwdin's projections, Br1's p orbital along the axis of Vzz holds 1.91 electrons, and the two across it 1.72 each on average; Br2's p orbital along the axis of Vzz holds 1.64 electrons, and the two across it 1.85 each on average; Br3's p orbital along the axis of Vzz holds 1.68 electrons, and the two across it 1.82 each on average. These counts move charge from anions to cations, so they compare only between sites with like neighbours, and to about 0.03 electron. In our tests such counts followed large changes of a gradient, but not always those of about 10%."]}, "run_times": {"this_property": ["r²SCAN+rVV10 single point with electric field gradients (14 atoms, 120 k-points): 13 s on 16 vCPUs (Intel Xeon).", "r²SCAN+rVV10 single point (14 atoms, 120 k-points): 20 s on 16 vCPUs (Intel Xeon).", "Together these used 8.8 vCPU-minutes."]}}